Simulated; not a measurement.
{"formula": "Rh2In2Sn", "space_group": "P4/mbm", "property": "orbital make-up of the electronic states", "method": {"name": "r²SCAN, with Löwdin's projections of the states", "program": "our DFT code", "known_error": "In our tests on 61 crystals, our DFT code and VASP agreed within 0.05 eV on a centre and 1 point on a share nine times in ten, but another choice of orbitals often changes a share by 10 to 60% of itself, and typically moves a centre by 0.1 eV, or by 0.3 for an early metal's d and 0.7 for a metal's p."}, "notes": ["Our DFT code projects the states on free atoms' orbitals, made orthogonal by Löwdin's method, and our own script averages over energy, so counts and shares are approximate.", "A shell's centre is the mean energy of the middle 80% of its filled states, over all its element's atoms, and its marks are the means around their 10% and 90% points. Its count includes its share of the bonds, so a formally empty shell has one too.", "Energies are from the Fermi level, and states are counted down to −12 eV, or −17 for In 5s, In 5p, Sn 5s and Sn 5p. A shell may have gaps between its marks, so its centre is a mean and needn't be a level. Weight in a distant band can pull a mark far out, and the centre too.", "Densities of states are of both spins, and are converged to about 5%, except beside narrow peaks and in dips. Those at the Fermi level are averaged over about 0.1 eV, so beside a steep edge they take in its tail.", "The rest of the states lies in shells that aren't named, such as most elements' outer s, or in no orbital, as between the atoms. Most metals' empty p shells aren't projected on, so their neighbours' counts and shares take in part of that weight.", "These states are calculated without spin–orbit coupling, which would split In 5p and Sn 5p."], "caution": "The crystal's structure or ground state is in some doubt; see the notes after the results.", "structure": {"cell": {"a": 7.04, "c": 3.766}, "sites": [["Rh", "4g", 0.1522, 0.6522, 0], ["In", "4h", 0.351, 0.851, 0.5], ["Sn", "2a", 0, 0, 0]], "relaxed_in": "r²SCAN", "starting_structure": "a calculated one from the Alexandria database"}, "values": {"filled_shells": {"Rh 4d": {"electrons_per_atom": 8.5, "centre_eV": -2.49, "lower_mark_eV": -4.4, "upper_mark_eV": -0.9}, "In 5s": {"electrons_per_atom": 1.0, "centre_eV": -6.36, "lower_mark_eV": -8.9, "upper_mark_eV": -3.2}, "In 5p": {"electrons_per_atom": 2.0, "centre_eV": -3.82, "lower_mark_eV": -8.5, "upper_mark_eV": -0.8}, "Sn 5s": {"electrons_per_atom": 1.3, "centre_eV": -8.0, "lower_mark_eV": -10.1, "upper_mark_eV": -3.6}, "Sn 5p": {"electrons_per_atom": 2.3, "centre_eV": -4.04, "lower_mark_eV": -7.4, "upper_mark_eV": -0.9}}, "states_at_the_fermi_level_per_eV_per_atom": 0.41, "mean_states_per_eV_per_atom_in_ranges_from_the_fermi_level": {"−1.5 to 0 eV": 0.56, "−0.3 to 0 eV": 0.45, "0 to 0.3 eV": 0.34, "0 to 1.5 eV": 0.38}, "shares_at_the_fermi_level_percent": {"Rh 4d": 49, "In 5p": 22, "Sn 5p": 19, "In 5s": 4, "Sn 5s": 2, "the rest": 4}, "states_at_the_fermi_level_per_eV_per_atom_of_its_element": {"Rh 4d": 0.5, "In 5s": 0.036, "In 5p": 0.23, "Sn 5s": 0.049, "Sn 5p": 0.38}}, "ground_state": {"method": "r²SCAN", "program": "our DFT code", "energy_above_hull_meV_per_atom": 129, "magnetic_order": "none"}, "notes_on_the_results": {"notes": ["Within 1.5 eV of the Fermi level the density of states, per eV and atom and averaged over about 0.1 eV, is highest (0.82) at −0.80 eV. It stays above half of that from −1.23 to −0.03 eV. Within 1.5 eV of the Fermi level it is lowest (0.25) at −1.35 eV.", "The remaining notes are on the crystal's structure and ground state.", "Another structure of this formula, one from Alexandria in space group P-3m1, lies 119 meV per atom below the crystal."]}, "run_times": {"this_property": ["Our DFT code, r²SCAN single point with density of states (10 atoms, 250 k-points, 1,700-point k-mesh for the density of states): 27 s on 16 vCPUs (Intel Xeon)."]}}